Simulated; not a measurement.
{"material": "β-Ga₂O₃/β-Al₀.₂₅Ga₁.₇₅O₃ on β-Al₀.₂₅In₀.₂₅Ga₁.₅O₃(−201)", "family": "junctions of β-Ga₂O₃'s alloys", "design": {"substrate": "beta-Al0.25In0.25Ga1.5O3", "face": "-201", "first": "beta-Ga2O3", "second": "beta-Al0.25Ga1.75O3"}, "junction": "β-Ga₂O₃/β-Al₀.₂₅Ga₁.₇₅O₃ on β-Al₀.₂₅In₀.₂₅Ga₁.₅O₃(−201)", "structure": "β-gallia", "substrate": "β-Al₀.₂₅In₀.₂₅Ga₁.₅O₃", "face": "(−201)", "method": {"program": "dft", "version": "0.2.0 for most permittivities and relaxations of superlattices", "settings": "PAW at 520 eV. Each layer is relaxed in r²SCAN as a strained bulk crystal. Its band edges are those of a dielectric-dependent hybrid, which is PBE0 with its share of exact exchange set once to the inverse of the layer's electronic permittivity in r²SCAN. r²SCAN adds the shifts from a finer k-mesh and from spin–orbit coupling. The potentials at the atoms of an r²SCAN superlattice line up the two layers, whose middles are held while the interfaces relax, and the barriers are the mean of its two interfaces'."}, "check_against_measurements": {"summary": "The barrier for electrons was compared with 10 measured junctions of β-(Al,Ga)₂O₃ on β-Ga₂O₃ (Bhuiyan et al., 2020, 2021 and 2023; Wakabayashi et al., 2018), each a valence offset from photoemission plus measured gaps, with up to 52% Al, which was rounded to eighths. Its mean error was 0.07 eV in a value and 0.12 eV in a change between two junctions, but nine of the ten come from one laboratory and are uncertain by 0.15 to 0.2 eV, and four are on (100), which isn't offered here since its calculated value depends by up to 0.2 eV on where the alloy's cell is cut. The barrier for holes, on which the type of alignment rests, failed its check, and the face's effect, alloys with In or more Al, other substrates and the gaps are unchecked.", "properties": {"barrier for electrons": {"bar": "met", "least_change_taken_as_resolved": "0.2 eV"}}, "failed": {"barrier for holes": "an error in a change of 0.133 eV, against a bar of 0.06 and 0.125 for predicting no change"}}, "warnings": "An alloy is one small ordered cell, the interfaces are undoped, and the atoms don't vibrate. Whether a layer could be grown, or would relax its strain, separate or take another structure, is untested.", "definitions": "The barrier for electrons is the second layer's conduction edge less the first's, and that for holes is the first's valence edge less the second's. Of the four methods, the last is the result, and the only one that the check against measurements speaks of. The substrate only sets the lattice in the plane. Strain is positive under tension, against a lattice that in an alloy is interpolated linearly between calculated ones.", "barriers_from_the_first_layer_into_the_second_eV": {"r²SCAN": {"electrons": 0.155, "holes": -0.057}, "HSE06": {"electrons": 0.142, "holes": -0.054}, "dielectric-dependent hybrid": {"electrons": 0.169, "holes": -0.006}, "that hybrid with spin–orbit coupling": {"electrons": 0.169, "holes": -0.006}}, "calculated_alignment": "between straddling and staggered, as one barrier is under 0.1 eV", "layers": [{"material": "β-Ga₂O₃", "is_an_ordered_model_of_an_alloy": false, "strains_along_the_cell_vectors_in_the_plane_percent": [1.29, 1.02], "principal_strains_in_the_plane_percent": [1.02, 1.29], "strain_along_the_growth_percent": -0.91, "mean_bonds_A": {"Ga–O": 2.009, "Ga–O in tetrahedra": 1.85}, "electronic_permittivity_r2scan": 3.8, "share_of_exact_exchange": 0.263, "orbitals_of_the_edges_r2scan": {"valence": {"O 2p": 0.985, "Ga 3d": 0.011}, "conduction": {"O 2s": 0.315, "O 2p": 0.009, "Ga 4s": 0.666, "Ga 4p": 0.009}}, "gap_eV": {"r²SCAN": 2.893, "HSE06": 4.037, "dielectric-dependent hybrid": 4.89, "that hybrid with spin–orbit coupling": 4.891}, "structure_before_relaxing_A": {"symbols": ["O", "O", "O", "O", "O", "O", "O", "O", "O", "O", "O", "O", "Ga", "Ga", "Ga", "Ga", "Ga", "Ga", "Ga", "Ga"], "cell": [[14.927203, 0.0, 0.0], [0.0, 3.07, 0.0], [3.40307, 0.0, 4.658467]], "positions": [[3.320872, 0.0, 1.010887], [10.784474, 1.535, 1.010887], [13.21289, 0.0, 1.024863], [5.749288, 1.535, 1.024863], [8.305706, 0.0, 1.234494], [15.769307, 1.535, 1.234494], [10.024567, 0.0, 3.423973], [2.560965, 1.535, 3.423973], [5.117383, 0.0, 3.633604], [12.580984, 1.535, 3.633604], [15.0094, 0.0, 3.64758], [7.545799, 1.535, 3.64758], [5.095667, 0.0, 0.027951], [12.559269, 1.535, 0.027951], [13.234605, 0.0, 4.630516], [5.771004, 1.535, 4.630516], [14.893936, 0.0, 1.79351], [7.430335, 1.535, 1.79351], [3.436336, 0.0, 2.864957], [10.899938, 1.535, 2.864957]]}, "structure_after_relaxing_A": {"symbols": ["O", "O", "O", "O", "O", "O", "O", "O", "O", "O", "O", "O", "Ga", "Ga", "Ga", "Ga", "Ga", "Ga", "Ga", "Ga"], "cell": [[14.927203, 0.0, 0.0], [0.0, 3.07, 0.0], [3.459927, 0.0, 4.648014]], "positions": [[3.347039, 0.0, 1.011514], [10.81064, 1.535, 1.011514], [13.247924, 0.0, 1.007037], [5.784322, 1.535, 1.007037], [8.32266, 0.0, 1.221542], [15.786261, 1.535, 1.221542], [10.06447, 0.0, 3.426472], [2.600868, 1.535, 3.426472], [5.139206, 0.0, 3.640976], [12.602807, 1.535, 3.640976], [15.040091, 0.0, 3.6365], [7.576489, 1.535, 3.6365], [5.098349, 0.0, 0.017062], [12.56195, 1.535, 0.017062], [13.288781, 0.0, 4.630951], [5.82518, 1.535, 4.630951], [14.921592, 0.0, 1.770072], [7.457991, 1.535, 1.770072], [3.465537, 0.0, 2.877942], [10.929139, 1.535, 2.877942]]}}, {"material": "β-Al₀.₂₅Ga₁.₇₅O₃", "is_an_ordered_model_of_an_alloy": true, "strains_along_the_cell_vectors_in_the_plane_percent": [1.77, 1.55], "principal_strains_in_the_plane_percent": [1.55, 1.77], "strain_along_the_growth_percent": -1.27, "mean_bonds_A": {"Al–O": 1.961, "Ga–O": 2.011, "Ga–O in tetrahedra": 1.852}, "electronic_permittivity_r2scan": 3.7, "share_of_exact_exchange": 0.27, "orbitals_of_the_edges_r2scan": {"valence": {"O 2p": 0.984, "Ga 3d": 0.01}, "conduction": {"O 2s": 0.31, "O 2p": 0.026, "Al 3s": 0.042, "Ga 4s": 0.613, "Ga 4p": 0.009}}, "gap_eV": {"r²SCAN": 2.991, "HSE06": 4.125, "dielectric-dependent hybrid": 5.054, "that hybrid with spin–orbit coupling": 5.054}, "structure_before_relaxing_A": {"symbols": ["O", "O", "O", "O", "O", "O", "O", "O", "O", "O", "O", "O", "Al", "Ga", "Ga", "Ga", "Ga", "Ga", "Ga", "Ga"], "cell": [[14.927203, 0.0, 0.0], [0.0, 3.07, 0.0], [3.378872, 0.0, 4.625339]], "positions": [[3.315621, 0.0, 1.003699], [10.779223, 1.535, 1.003699], [13.207566, 0.0, 1.017575], [5.743965, 1.535, 1.017575], [8.299294, 0.0, 1.225715], [15.762895, 1.535, 1.225715], [10.006781, 0.0, 3.399624], [2.54318, 1.535, 3.399624], [5.098509, 0.0, 3.607765], [12.56211, 1.535, 3.607765], [14.990454, 0.0, 3.621641], [7.526852, 1.535, 3.621641], [5.095522, 0.0, 0.027752], [12.559124, 1.535, 0.027752], [13.210553, 0.0, 4.597587], [5.746951, 1.535, 4.597587], [14.88462, 0.0, 1.780756], [7.421019, 1.535, 1.780756], [3.421455, 0.0, 2.844584], [10.885056, 1.535, 2.844584]]}, "structure_after_relaxing_A": {"symbols": ["O", "O", "O", "O", "O", "O", "O", "O", "O", "O", "O", "O", "Al", "Ga", "Ga", "Ga", "Ga", "Ga", "Ga", "Ga"], "cell": [[14.927203, 0.0, 0.0], [0.0, 3.07, 0.0], [3.467437, 0.0, 4.612014]], "positions": [[3.421452, 0.0, 0.987992], [10.796997, 1.535, 1.016338], [13.261238, 0.0, 0.995622], [5.765073, 1.535, 0.944144], [8.296346, -0.0, 1.213718], [15.816232, 1.535, 1.207278], [10.007871, -0.0, 3.435496], [2.623572, 1.535, 3.395916], [5.181294, -0.0, 3.604519], [12.575597, 1.535, 3.613788], [15.038939, -0.0, 3.610933], [7.622157, 1.535, 3.620793], [5.094434, 0.0, 0.014388], [12.557134, 1.535, 0.022736], [13.274102, -0.0, 4.598587], [5.873782, 1.535, 4.594577], [14.939585, 0.0, 1.745496], [7.421382, 1.535, 1.75416], [3.497718, -0.0, 2.856908], [10.881494, 1.535, 2.886755]]}}], "superlattice": {"thicknesses_A": {"β-Al₀.₂₅Ga₁.₇₅O₃": 13.8, "β-Ga₂O₃": 13.9}, "atoms_held": [1, 4, 7, 10, 13, 16, 19, 22, 25, 28, 31, 34, 37, 40, 43, 46, 49, 52, 55, 58, 61, 64, 67, 70, 73, 76, 79, 82, 85, 88, 91, 94, 97, 100, 103, 106, 109, 112, 115, 118], "structure_before_relaxing_A": {"symbols": ["O", "O", "O", "O", "O", "O", "O", "O", "O", "O", "O", "O", "O", "O", "O", "O", "O", "O", "O", "O", "O", "O", "O", "O", "O", "O", "O", "O", "O", "O", "O", "O", "O", "O", "O", "O", "Al", "Al", "Al", "Ga", "Ga", "Ga", "Ga", "Ga", "Ga", "Ga", "Ga", "Ga", "Ga", "Ga", "Ga", "Ga", "Ga", "Ga", "Ga", "Ga", "Ga", "Ga", "Ga", "Ga", "O", "O", "O", "O", "O", "O", "O", "O", "O", "O", "O", "O", "O", "O", "O", "O", "O", "O", "O", "O", "O", "O", "O", "O", "O", "O", "O", "O", "O", "O", "O", "O", "O", "O", "O", "O", "Ga", "Ga", "Ga", "Ga", "Ga", "Ga", "Ga", "Ga", "Ga", "Ga", "Ga", "Ga", "Ga", "Ga", "Ga", "Ga", "Ga", "Ga", "Ga", "Ga", "Ga", "Ga", "Ga", "Ga"], "cell": [[14.927203, 0.0, 0.0], [0.0, 3.07, 0.0], [5.854889, 0.0, 27.780084]], "positions": [[3.421452, 0.0, 0.987992], [6.888889, 0.0, 5.600006], [10.356326, 0.0, 10.21202], [10.796997, 1.535, 1.016338], [14.264434, 1.535, 5.628352], [2.804668, 1.535, 10.240366], [13.261238, 0.0, 0.995622], [1.801472, 0.0, 5.607636], [5.268909, 0.0, 10.21965], [5.765073, 1.535, 0.944144], [9.23251, 1.535, 5.556158], [12.699947, 1.535, 10.168172], [8.296346, 0.0, 1.213718], [11.763783, 0.0, 5.825732], [15.23122, 0.0, 10.437746], [0.889029, 1.535, 1.207278], [4.356466, 1.535, 5.819292], [7.823903, 1.535, 10.431306], [10.007871, 0.0, 3.435496], [13.475308, 0.0, 8.04751], [16.942745, 0.0, 12.659524], [2.623572, 1.535, 3.395916], [6.091009, 1.535, 8.00793], [9.558446, 1.535, 12.619944], [5.181294, 0.0, 3.604519], [8.648731, 0.0, 8.216533], [12.116168, 0.0, 12.828547], [12.575597, 1.535, 3.613788], [16.043034, 1.535, 8.225802], [4.583268, 1.535, 12.837816], [15.038939, 0.0, 3.610933], [3.579173, 0.0, 8.222947], [7.04661, 0.0, 12.834961], [7.622157, 1.535, 3.620793], [11.089594, 1.535, 8.232807], [14.557031, 1.535, 12.844821], [5.094434, 0.0, 0.014388], [8.561871, 0.0, 4.626402], [12.029308, 0.0, 9.238416], [12.557134, 1.535, 0.022736], [1.097368, 1.535, 4.63475], [4.564805, 1.535, 9.246764], [13.274102, 0.0, 4.598587], [16.741539, 0.0, 9.210601], [5.281773, 0.0, 13.822615], [5.873782, 1.535, 4.594577], [9.341219, 1.535, 9.206591], [12.808656, 1.535, 13.818605], [14.939585, 0.0, 1.745496], [3.479819, 0.0, 6.35751], [6.947256, 0.0, 10.969524], [7.421382, 1.535, 1.75416], [10.888819, 1.535, 6.366174], [14.356256, 1.535, 10.978188], [3.497718, 0.0, 2.856908], [6.965155, 0.0, 7.468922], [10.432592, 0.0, 12.080936], [10.881494, 1.535, 2.886755], [14.348931, 1.535, 7.498769], [2.889165, 1.535, 12.110783], [13.74935, 0.0, 14.847556], [17.209277, 0.0, 19.49557], [5.742001, 0.0, 24.143584], [6.285748, 1.535, 14.847556], [9.745675, 1.535, 19.49557], [13.205602, 1.535, 24.143584], [8.723032, 0.0, 14.843079], [12.182959, 0.0, 19.491093], [15.642886, 0.0, 24.139107], [16.186633, 1.535, 14.843079], [4.719357, 1.535, 19.491093], [8.179284, 1.535, 24.139107], [3.797768, 0.0, 15.057584], [7.257695, 0.0, 19.705598], [10.717622, 0.0, 24.353612], [11.261369, 1.535, 15.057584], [14.721296, 1.535, 19.705598], [18.181223, 1.535, 24.353612], [5.539578, 0.0, 17.262514], [8.999505, 0.0, 21.910528], [12.459432, 0.0, 26.558542], [13.003179, 1.535, 17.262514], [16.463106, 1.535, 21.910528], [19.923033, 1.535, 26.558542], [15.541517, 0.0, 17.477018], [19.001444, 0.0, 22.125032], [7.534168, 0.0, 26.773046], [8.077915, 1.535, 17.477018], [11.537842, 1.535, 22.125032], [14.997769, 1.535, 26.773046], [10.515199, 0.0, 17.472542], [13.975126, 0.0, 22.120556], [17.435053, 0.0, 26.76857], [17.9788, 1.535, 17.472542], [6.511524, 1.535, 22.120556], [9.971451, 1.535, 26.76857], [15.50066, 0.0, 13.853104], [4.033384, 0.0, 18.501118], [7.493311, 0.0, 23.149132], [8.037058, 1.535, 13.853104], [11.496985, 1.535, 18.501118], [14.956912, 1.535, 23.149132], [8.763889, 0.0, 18.466993], [12.223816, 0.0, 23.115007], [15.683743, 0.0, 27.763021], [16.227491, 1.535, 18.466993], [19.687418, 1.535, 23.115007], [8.220142, 1.535, 27.763021], [10.3967, 0.0, 15.606114], [13.856627, 0.0, 20.254128], [17.316554, 0.0, 24.902142], [17.860302, 1.535, 15.606114], [6.393026, 1.535, 20.254128], [9.852953, 1.535, 24.902142], [13.867848, 0.0, 16.713984], [17.327775, 0.0, 21.361998], [5.860499, 0.0, 26.010012], [6.404247, 1.535, 16.713984], [9.864174, 1.535, 21.361998], [13.324101, 1.535, 26.010012]]}, "structure_after_relaxing_A": {"symbols": ["O", "O", "O", "O", "O", "O", "O", "O", "O", "O", "O", "O", "O", "O", "O", "O", "O", "O", "O", "O", "O", "O", "O", "O", "O", "O", "O", "O", "O", "O", "O", "O", "O", "O", "O", "O", "Al", "Al", "Al", "Ga", "Ga", "Ga", "Ga", "Ga", "Ga", "Ga", "Ga", "Ga", "Ga", "Ga", "Ga", "Ga", "Ga", "Ga", "Ga", "Ga", "Ga", "Ga", "Ga", "Ga", "O", "O", "O", "O", "O", "O", "O", "O", "O", "O", "O", "O", "O", "O", "O", "O", "O", "O", "O", "O", "O", "O", "O", "O", "O", "O", "O", "O", "O", "O", "O", "O", "O", "O", "O", "O", "Ga", "Ga", "Ga", "Ga", "Ga", "Ga", "Ga", "Ga", "Ga", "Ga", "Ga", "Ga", "Ga", "Ga", "Ga", "Ga", "Ga", "Ga", "Ga", "Ga", "Ga", "Ga", "Ga", "Ga"], "cell": [[14.927203, 0.0, 0.0], [0.0, 3.07, 0.0], [5.854889, 0.0, 27.780084]], "positions": [[3.424809, 0.0, 0.973398], [6.888889, 0.0, 5.600006], [10.353335, -0.0, 10.211019], [10.795699, 1.535, 1.011228], [14.264434, 1.535, 5.628352], [2.811293, 1.535, 10.228595], [13.259628, -0.0, 0.991744], [1.801472, 0.0, 5.607636], [5.266634, -0.0, 10.221242], [5.773293, 1.535, 0.932128], [9.23251, 1.535, 5.556158], [12.695861, 1.535, 10.164536], [8.298989, 0.0, 1.206639], [11.763783, 0.0, 5.825732], [15.233683, 0.0, 10.443406], [0.891335, 1.535, 1.201227], [4.356466, 1.535, 5.819292], [7.821235, 1.535, 10.427875], [10.007109, -0.0, 3.433236], [13.475308, 0.0, 8.04751], [17.00167, 0.0, 12.636597], [2.624288, 1.535, 3.391034], [6.091009, 1.535, 8.00793], [9.549402, 1.535, 12.618079], [5.178479, -0.0, 3.600111], [8.648731, 0.0, 8.216533], [12.091002, -0.0, 12.841248], [12.573534, 1.535, 3.613259], [16.043034, 1.535, 8.225802], [4.616417, 1.535, 12.841152], [15.038783, -0.0, 3.607558], [3.579173, 0.0, 8.222947], [7.058747, 0.0, 12.833882], [7.621357, 1.535, 3.617795], [11.089594, 1.535, 8.232807], [14.508469, 1.535, 12.838446], [5.104027, 0.0, 0.003816], [8.561871, 0.0, 4.626402], [12.026533, -0.0, 9.235417], [12.554954, 1.535, 0.0168], [1.097368, 1.535, 4.63475], [4.566408, 1.535, 9.239756], [13.273701, -0.0, 4.595442], [16.741539, 0.0, 9.210601], [5.303988, 0.0, 13.829263], [5.871408, 1.535, 4.589968], [9.341219, 1.535, 9.206591], [12.770832, 1.535, 13.838378], [14.940377, 0.0, 1.739119], [3.479819, 0.0, 6.35751], [6.946388, -0.0, 10.970201], [7.426321, 1.535, 1.749452], [10.888819, 1.535, 6.366174], [14.350586, 1.535, 10.971274], [3.495617, -0.0, 2.844843], [6.965155, 0.0, 7.468922], [10.421252, -0.0, 12.07945], [10.880571, 1.535, 2.881915], [14.348931, 1.535, 7.498769], [2.936501, 1.535, 12.0919], [13.746122, -0.0, 14.862267], [17.209277, 0.0, 19.49557], [5.745078, 0.0, 24.144526], [6.287722, 1.535, 14.853062], [9.745675, 1.535, 19.49557], [13.198912, 1.535, 24.155737], [8.724957, 0.0, 14.84643], [12.182959, 0.0, 19.491093], [15.645239, 0.0, 24.136789], [16.179027, 1.535, 14.854861], [4.719357, 1.535, 19.491093], [8.183446, 1.535, 24.142893], [3.796007, -0.0, 15.064982], [7.257695, 0.0, 19.705598], [10.715509, -0.0, 24.348061], [11.25885, 1.535, 15.06407], [14.721296, 1.535, 19.705598], [18.183819, 1.535, 24.3569], [5.540991, 0.0, 17.265277], [8.999505, 0.0, 21.910528], [12.402064, -0.0, 26.582735], [13.002836, 1.535, 17.267807], [16.463106, 1.535, 21.910528], [19.931959, 1.535, 26.560225], [15.544392, 0.0, 17.481864], [19.001444, 0.0, 22.125032], [7.558788, 0.0, 26.76154], [8.080582, 1.535, 17.477975], [11.537842, 1.535, 22.125032], [14.96572, 1.535, 26.770348], [10.51572, 0.0, 17.476132], [13.975126, 0.0, 22.120556], [17.423326, -0.0, 26.769605], [17.979702, 1.535, 17.47576], [6.511524, 1.535, 22.120556], [10.01987, 1.535, 26.774937], [15.492054, -0.0, 13.863148], [4.033384, 0.0, 18.501118], [7.496078, 0.0, 23.152001], [8.039584, 1.535, 13.858765], [11.496985, 1.535, 18.501118], [14.955395, 1.535, 23.15549], [8.764482, 0.0, 18.470619], [12.223816, 0.0, 23.115007], [15.662471, -0.0, 27.757371], [16.229962, 1.535, 18.471557], [19.687418, 1.535, 23.115007], [8.258155, 1.535, 27.743552], [10.395937, -0.0, 15.612709], [13.856627, 0.0, 20.254128], [17.317232, 0.0, 24.901432], [17.855772, 1.535, 15.610513], [6.393026, 1.535, 20.254128], [9.858831, 1.535, 24.908563], [13.870085, 0.0, 16.726022], [17.327775, 0.0, 21.361998], [5.871838, 0.0, 26.011535], [6.405555, 1.535, 16.719429], [9.864174, 1.535, 21.361998], [13.278088, 1.535, 26.02926]]}}, "run_times": ["r²SCAN relaxation of a strained layer in the DFT code, 2 runs (20 atoms): 26 to 30 s each on 16 vCPUs (AMD EPYC).", "r²SCAN bands and permittivity of a strained layer in the DFT code, 2 runs (20 atoms): 53 to 82 s each on 16 vCPUs (AMD EPYC, Intel Xeon).", "r²SCAN, HSE06, dielectric-dependent hybrid and spin–orbit levels of a strained layer in the DFT code, 2 runs (20 atoms): 68 to 93 s each on 16 vCPUs (Intel Xeon).", "r²SCAN relaxation of the superlattice (120 atoms): 62 s on 16 vCPUs (AMD EPYC)."]}